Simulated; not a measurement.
{"formula": "W2MoTe4Se2", "space_group": "P3m1", "property": "electric field gradients and quadrupole couplings", "method": {"name": "r²SCAN+rVV10", "program": "dft", "known_error": "In our tests on 74 crystals, 83 quadrupole couplings of various elements lay typically 10% from the measured ones, and within 25% four times in five, though small ones can be far off."}, "notes": ["The gradients are for atoms at rest. Vzz is the tensor's principal value of largest size. A coupling is the size of eQVzz/h, for the isotope's tabulated quadrupole moment Q (Stone, IAEA, INDC(NDS)-0833, 2021). A site's number counts its element's sites in the structure's order.", "Spin–orbit coupling is left out, which can move the gradients at and beside W and Te. In our tests it moved some heavy elements' by next to nothing, and Bi's in Bi₂Se₃ by over half.", "We haven't compared a gradient at W1 and W2 with measurement, so the known error doesn't cover it.", "The remaining notes are on the crystal's structure and ground state.", "The ground state's two gaps alone don't show whether spin–orbit coupling has inverted the bands.", "With spin–orbit coupling a gap in r²SCAN+rVV10 is usually too narrow, unless the bands are inverted, so it needn't be nearer the real one than the gap without."], "caution": "The crystal's structure or ground state is in some doubt; see the notes after the results.", "values": {"sites": {"W1": {"Vzz_1e21_V_per_m2": -20.8, "asymmetry": 0.0}, "W2": {"Vzz_1e21_V_per_m2": -16.1, "asymmetry": 0.0}, "Mo": {"Vzz_1e21_V_per_m2": -5.27, "asymmetry": 0.0, "Vzz_axis": "along c", "isotope": "95Mo", "quadrupole_coupling_size_MHz": 2.8, "highest_NQR_line_MHz": 0.841}, "Te1": {"Vzz_1e21_V_per_m2": -15.9, "asymmetry": 0.0}, "Te2": {"Vzz_1e21_V_per_m2": -15.5, "asymmetry": 0.0}, "Te3": {"Vzz_1e21_V_per_m2": -19.4, "asymmetry": 0.0}, "Te4": {"Vzz_1e21_V_per_m2": -20.4, "asymmetry": 0.0}, "Se1": {"Vzz_1e21_V_per_m2": -10.6, "asymmetry": 0.0}, "Se2": {"Vzz_1e21_V_per_m2": -11.3, "asymmetry": 0.0}}}, "structure": {"cell": {"a": 3.451, "c": 21.481}, "sites": [["W", "1a", 0, 0, 0], ["W", "1b", "1/3", "2/3", 0.3173], ["Mo", "1a", 0, 0, 0.652], ["Te", "1a", 0, 0, 0.2319], ["Te", "1a", 0, 0, 0.4027], ["Te", "1b", "1/3", "2/3", 0.5668], ["Te", "1b", "1/3", "2/3", 0.7371], ["Se", "1b", "1/3", "2/3", 0.0752], ["Se", "1b", "1/3", "2/3", 0.9248]], "relaxed_in": "r²SCAN+rVV10", "starting_structure": "a calculated one from the Alexandria database"}, "ground_state": {"method": "r²SCAN+rVV10", "program": "dft", "energy_above_hull_meV_per_atom": 51, "magnetic_order": "none"}, "notes_on_the_results": {"notes": ["By Löwdin's projections, Mo's d orbitals hold 5.49 electrons, and dxy + dx²−y² − (dxz + dyz)/2 − dz² is +0.03, with z along the axis of Vzz. These counts move charge from anions to cations, so they compare only between sites with like neighbours, and to about 0.03 electron. A positive imbalance makes Vzz more positive, but uneven p orbitals, which aren't counted, often outweigh it.", "The remaining notes are on the crystal's structure and ground state.", "In r²SCAN+rVV10, a gap as narrow as this crystal's is often half the real one, or less."]}, "run_times": {"this_property": ["r²SCAN+rVV10 single point with electric field gradients (9 atoms, 225 k-points): 35 s on 4 vCPUs (AMD EPYC).", "r²SCAN+rVV10 single point (9 atoms, 225 k-points): 33 s on 4 vCPUs (AMD EPYC).", "Together these used 4.5 vCPU-minutes."]}}